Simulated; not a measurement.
{"formula": "AlN", "space_group": "P6_3mc", "property": "point defect", "of": {"defect": "Ti on Al's site"}, "method": {"name": "r²SCAN supercell at one k-point, searched from several starting structures in PBEsol, corrected for its size, and set against HSE06's band edges, with the energies of the states that are stable or nearly so from a larger supercell of 156 atoms", "program": "VASP 6.6.1, with our DFT code for the band edges and the permittivity, and pydefect 0.10.1 for the correction", "known_error": "Twenty donors' levels were 0.15 eV from measured ones on average, but the seven deeper than 0.1 eV were 0.4 off and the worst 1.4; formation energies were 0.5 eV off for Schottky and Frenkel pairs, nearly all in halides, and a like calculation of neutral oxygen vacancies was 0.8 eV off; those tests had no larger supercell."}, "notes": ["Charges from +1 to −3 were calculated, in a supercell of 64 atoms whose images lie 9.6 Å apart. There, at one mean-value k-point, away from Γ, VASP relaxed 20 defect structures with PBEsol, and then, with r²SCAN, the best at each charge that the defect held. A relaxation stops, often at its first step in the second functional, once it is predicted to gain under 4 meV more in the first or 8 meV in the second, and that gain is counted. One that runs out of steps may have up to 50 meV left. The size correction (after Kumagai and Oba) uses a static permittivity of 7.7 to 9.1 by axis.", "Where Ti has a partly filled d or f shell, its levels are less sure, since r²SCAN misplaces such a shell.", "Each charge's spin was chosen in PBEsol, at a k-point that splits degenerate levels, so a higher one may be the true one. Only the nearest neighbours are listed, so longer bonds may be left out. HSE06 often makes so wide a gap too narrow, by a few tenths of an eV or, in the widest, by over 2 eV, so levels may lie further from one edge or both than is given, and one just inside the true gap may be missed. The edges' error also passes into the formation energies of charged states, and of those with a shallow or localised carrier.", "The remaining notes are on the crystal's structure and ground state.", "The gap in r²SCAN is typically 20 to 30% too narrow, by our tests."], "caution": "Some of these results are doubtful; see the notes after them.", "structure": {"cell": {"a": 3.107, "c": 4.979}, "sites": [["Al", "2b", "1/3", "2/3", 0], ["N", "2b", "1/3", "2/3", 0.3816]], "relaxed_in": "r²SCAN", "starting_structure": "a measured one from the Crystallography Open Database"}, "values": {"host_band_gap_eV": 5.6, "stable_charges": [1, 0, -1], "transition_levels": [{"charges": "+1/0", "above_valence_band_eV": 3.9, "below_conduction_band_eV": 1.7}, {"charges": "0/-1", "above_valence_band_eV": 5.02, "below_conduction_band_eV": 0.58}], "formation_energy_with_fermi_level_at_valence_band_top_eV": {"+1": -1.64, "0": 2.26, "-1": 7.29, "-2": 13.48}, "formation_energy_with_fermi_level_in_mid_gap_eV": 1.16, "growth_for_these_energies": {"favours_the_defect": "most", "chemical_potentials_from_elements_at_0_K_eV": {"Ti": -1.04, "Al": -0.42}, "in_equilibrium_with": ["solid TiN from the Materials Project"]}, "unpaired_electrons": {"+1": 0, "0": 1, "-1": 2}, "capture_of_a_carrier": {"charge_before": 0, "captures": "hole", "zero_phonon_line_eV": 3.9, "relaxation_energy_eV": 0.8, "mean_phonon_energy_meV": 84, "huang_rhys_factor": 9.6, "classical_barrier_to_nonradiative_capture_eV": 2.98, "emission_peak_if_radiative_eV": 3.1, "emission_width_at_300_K_eV": 0.64}}, "ground_state": {"method": "r²SCAN", "program": "our DFT code", "energy_above_hull_meV_per_atom": 0, "magnetic_order": "none"}, "notes_on_the_results": {"notes": ["Aligned by the mean electrostatic potential, HSE06's valence-band top lies 0.67 eV below r²SCAN's, and its conduction-band bottom 0.02 eV above r²SCAN's, whose gap is 4.91 eV with the supercell's settings. Unless it is said below, a deep level stays put while those edges move, so its depth changes by that edge's shift.", "With r²SCAN, VASP also relaxed the states that are stable or nearly so in a larger supercell, of 156 atoms whose images lie 12.3 Å apart, and corrected them likewise. That changed their energies by −0.01 eV at +1, +0.01 eV at 0 and −0.01 eV at −1. The results include those changes, while the structures, the relaxation that follows a capture and any other state's energy are the first cell's. Counting from the valence-band top, the first cell alone gave (+1/0) at 3.88 eV; (0/−1) at 5.04 eV.", "At a charge of +1, it has 4 N at 1.93 Å, where Al had 4 N at 1.89 Å. At a charge of 0, with one unpaired electron and 94% of the atoms' spin on one Ti, it has 4 N at 1.97 to 2.08 Å, where Al had 4 N at 1.89 Å. At a charge of −1, with two unpaired electrons and 96% of the atoms' spin on one Ti, it has 4 N at 2.07 to 2.24 Å, where Al had 4 N at 1.89 Å, and lies 0.3 Å off the site.", "At a charge of 0 the defect can capture a hole from the valence-band top, which frees 3.90 eV. The atoms then move, by 1.0 amu^½ Å in mass-weighted distance, and give 0.80 eV to phonons, so the emission peaks at 3.10 eV. Of that relaxation, 0.24 eV is the correction for the cell's size, mostly for the ions' polarisation beyond it. The motion and its forces are only those within the cell. By the forces that set off that motion, the phonons' mean energy is 84 meV, and so the Huang–Rhys factor is 9.6. That makes the band 0.61 eV wide at half its height in the cold, and 0.64 eV at 300 K. The two states' parabolas cross 3.0 eV up, which is the classical barrier to capture without light. Any error in HSE06's gap passes into these energies. Stiff modes rule the phonons' mean energy, so the Huang–Rhys factor is a lower bound. In our tests in GaN, this method's emission peaks were 0.15 to 0.9 eV too low.", "With the Fermi level at the valence-band top, the formation energy is 20.54 eV at a charge of −3. By these runs that charge is never stable, and in a larger cell the defect may not keep it.", "N₂ is taken as no richer than at 1000 K and 1 bar, and all else is at 0 K. With the Fermi level less than 1.64 eV above the valence-band top its energy is below zero, so it would form until it had pushed the Fermi level back.", "The remaining notes are on the crystal's structure and ground state.", "Only estimates put some other structures of this formula higher, so one may still be lower. They rest partly on a stored DFT result in our DFT code's r²SCAN, and partly on structures that a learned potential relaxed, and DFT didn't."]}, "run_times": {"this_property": ["Our DFT code, r²SCAN single point (4 atoms, 320 k-points): 4 s on 4 vCPUs (AMD EPYC).", "Our DFT code, HSE06 single point (4 atoms, 144 k-points): 3 s on 16 vCPUs (AMD EPYC).", "Our DFT code, r²SCAN single point with band energies (4 atoms, 600 k-points, bands at 4 k-points): 4 s on 4 vCPUs (AMD EPYC).", "Our DFT code, r²SCAN DFPT Γ-point phonons, permittivity and Born charges with their ground state (4 atoms, 320 k-points, 320-point k-mesh for the density and further k-points of its own for the field's response): 8 s on 4 vCPUs (Intel Xeon).", "pydefect, finite-size charge corrections, 25 runs: 2 to 3 s each on 4 vCPUs, summing to 56 s.", "Its runs, timed or not, include those on the perfect crystal, and any on an element, but not those behind its hull of competing phases."]}}